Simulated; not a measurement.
{"formula": "La4CuSi3", "space_group": "Pmm2", "property": "electric field gradients and quadrupole couplings", "method": {"name": "r²SCAN", "program": "dft", "known_error": "In our tests on 74 crystals, none a known magnet or with a U, 83 quadrupole couplings lay typically 10% from the measured ones, but small ones can be far off, and in four salts with nearly degenerate d orbitals Fe's Mössbauer splittings were mostly 1.6 to 3 times too large."}, "notes": ["The gradients are for atoms at rest. Vzz is the tensor's principal value of largest size. A coupling is the size of eQVzz/h, for the isotope's tabulated quadrupole moment Q (Stone, IAEA, INDC(NDS)-0833, 2021). A site's number counts its element's sites in the structure's order.", "The gradients are those of the magnetic state, whose order, uneven filling of the orbitals or slight distortion can give a site a gradient or an asymmetry that the structure's symmetry forbids. Where it makes a site's atoms differ, the largest is given. An NQR line leaves out the hyperfine field of that order, which would split it.", "The remaining notes are on the crystal's structure and ground state.", "r²SCAN can give a metal moments that are too large, or that the real one lacks, and can choose the wrong order."], "caution": "Some of these results are doubtful; see the notes after them.", "structure": {"cell": {"a": 4.094, "b": 4.453, "c": 11.413}, "sites": [["La", "1a", 0, 0, 0], ["La", "1b", 0, 0.5, 0.5003], ["La", "1c", 0.5, 0, 0.2859], ["La", "1d", 0.5, 0.5, 0.7831], ["Cu", "1a", 0, 0, 0.6924], ["Si", "1b", 0, 0.5, 0.2073], ["Si", "1c", 0.5, 0, 0.5783], ["Si", "1d", 0.5, 0.5, 0.0781]], "relaxed_in": "r²SCAN", "starting_structure": "a calculated one from the Alexandria database"}, "values": {"sites": {"La1": {"Vzz_1e21_V_per_m2": -2.44, "asymmetry": 0.95, "isotope": "139La", "quadrupole_coupling_size_MHz": 12.2, "highest_NQR_line_MHz": 2.36}, "La2": {"Vzz_1e21_V_per_m2": 10.7, "asymmetry": 0.23, "isotope": "139La", "quadrupole_coupling_size_MHz": 53.3, "highest_NQR_line_MHz": 11.4}, "La3": {"Vzz_1e21_V_per_m2": -0.81, "asymmetry": 0.69, "isotope": "139La", "quadrupole_coupling_size_MHz": 4.02, "highest_NQR_line_MHz": 0.819}, "La4": {"Vzz_1e21_V_per_m2": 5.0, "asymmetry": 0.14, "isotope": "139La", "quadrupole_coupling_size_MHz": 24.9, "highest_NQR_line_MHz": 5.32}, "Cu": {"Vzz_1e21_V_per_m2": 6.24, "asymmetry": 0.61, "Vzz_axis": "along b", "isotope": "63Cu", "quadrupole_coupling_size_MHz": 33.2, "highest_NQR_line_MHz": 17.6}, "Si1": {"Vzz_1e21_V_per_m2": -3.23, "asymmetry": 0.9}, "Si2": {"Vzz_1e21_V_per_m2": -0.8, "asymmetry": 0.45}, "Si3": {"Vzz_1e21_V_per_m2": -3.34, "asymmetry": 0.84}}}, "ground_state": {"method": "r²SCAN", "program": "dft", "energy_above_hull_meV_per_atom": 61, "magnetic_order": "ferrimagnetic", "kind_of_order_is_decided_in_this_method": false}, "notes_on_the_results": {"notes": ["By Löwdin's projections, Cu's d orbitals hold 9.68 electrons, and dxy + dx²−y² − (dxz + dyz)/2 − dz² is 0.00, with z along the axis of Vzz. These counts move charge from anions to cations, so they compare only between sites with like neighbours, and to about 0.03 electron. A positive imbalance makes Vzz more positive, but uneven p orbitals, which aren't counted, often outweigh it.", "At La1, La2, La3, La4, Si1, Si2 and Si3, a coarser mesh of k-points may change the gradient by up to a quarter, or by 0.04 × 10²¹ V/m² where it is small.", "Where the asymmetry is near 1, Vzz's sign and axis say little.", "The remaining notes are on the crystal's structure and ground state.", "The magnetic order is undecided, since the lowest states are too close to rank with confidence."]}, "run_times": {"this_property": ["r²SCAN single point with electric field gradients, 2 runs (8 atoms, spin-polarised): 5.5 min (880 k-points) and 14 min (1,820 k-points) on 16 vCPUs (AMD EPYC).", "r²SCAN single point (8 atoms, 480 k-points, spin-polarised): 4.7 min on 16 vCPUs (AMD EPYC).", "Together these used 6.5 vCPU-hours."]}}